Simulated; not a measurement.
{"material": "amorphous Nb₆₂La₃₈ oxide", "nominal_atomic_percent": {"La": 12.18, "Nb": 19.87, "O": 67.95}, "how_its_cells_were_made": "The learned potential PET-MAD-S 1.6 cooled 6 melts of about 100 atoms (starting temperature 3700 to 4200 K) at 81 to 93 K/ps, with its pressure corrected to DFT's, to 45% of their starting temperature, and then to 300 K in a few ps. VASP, in r²SCAN+rVV10 without spin, then relaxed each glass's atoms and volume at 0 K. Springs kept the hot anions from pairing. So fast a quench leaves more disorder than a real glass has, and the composition may really crystallise or unmix.", "cell": "Number 4 of 6. One cell's values scatter about the glass's.", "atoms_in_the_cell": {"La": 12, "Nb": 20, "O": 68}, "structure": {"method": "A learned potential's quench, last relaxed in r²SCAN+rVV10 by our DFT code.", "cubic_cell_side_angstrom": 11.193, "positions_angstrom": {"La": [[8.98, 4.89, 3.79], [6.76, 7.89, 5.19], [9.99, 10.07, 6.8], [6.3, 8.63, 0.82], [8.38, 1.98, 1.12], [11.02, 4.89, 0.11], [2.18, 0.66, 9.08], [5.62, 2.7, 3.63], [1.44, 2.43, 5.01], [3.64, 3.36, 11.19], [7.36, 4.59, 7.03], [2.47, 8.43, 0.65]], "Nb": [[3.39, 0.09, 2.27], [4.98, 6.62, 9.3], [3.23, 6.18, 6.54], [8.24, 10.38, 3.05], [3.18, 5.07, 2.88], [9.09, 1.6, 4.55], [1.46, 4.16, 8.37], [1.88, 8.85, 7.98], [6.82, 4.99, 0.67], [1.88, 7.78, 4.1], [7.8, 7.89, 8.86], [10.12, 2.19, 8.1], [4.26, 3.07, 7.17], [5.55, 9.96, 7.65], [3.32, 10.62, 5.42], [0.5, 1.21, 1.32], [10.4, 7.88, 1.6], [6.22, 1.65, 9.62], [9.05, 10.41, 10.45], [10.43, 6.68, 6.6]], "O": [[1.56, 1.89, 11.1], [7.35, 9.5, 10.1], [3.68, 1.43, 6.55], [4.2, 1.61, 1.66], [6.94, 6.48, 1.71], [2.36, 5.89, 4.67], [1.07, 5.7, 7.35], [0.88, 2.41, 7.49], [10.61, 2.79, 1.19], [7.43, 1.11, 3.24], [9.96, 6.15, 2.02], [3.3, 3.53, 3.95], [0.98, 10.47, 7.61], [10.86, 3.78, 9.12], [3.02, 2.93, 8.85], [0.24, 7.16, 4.96], [9.17, 7.86, 5.93], [9.15, 6.69, 8.37], [6.31, 0.4, 8.01], [9.53, 9.02, 2.96], [5.33, 5.04, 10.44], [8.65, 10.83, 4.96], [4.31, 7.38, 10.91], [2.91, 9.53, 3.85], [10.46, 0.0, 0.38], [0.2, 8.06, 7.68], [1.88, 4.88, 10.04], [4.69, 6.66, 5.65], [9.3, 8.63, 0.28], [1.61, 1.38, 2.83], [5.41, 3.62, 5.84], [4.38, 9.93, 1.49], [4.56, 0.99, 10.0], [7.92, 0.84, 10.22], [7.31, 9.08, 7.31], [3.11, 7.07, 2.69], [6.47, 6.68, 7.88], [4.13, 0.59, 4.11], [3.25, 7.33, 8.22], [2.13, 9.42, 9.72], [6.91, 6.95, 10.28], [3.5, 10.22, 7.49], [1.9, 10.75, 1.17], [6.78, 9.23, 3.21], [4.75, 4.61, 1.95], [7.87, 2.95, 4.98], [7.96, 10.64, 1.16], [6.29, 2.78, 11.16], [1.95, 4.57, 1.64], [5.24, 9.76, 5.78], [10.42, 2.95, 4.2], [7.35, 5.75, 4.99], [7.33, 3.82, 2.26], [1.64, 0.11, 5.38], [10.23, 0.63, 9.05], [8.46, 4.6, 11.17], [0.84, 8.4, 2.62], [2.7, 4.1, 6.54], [8.42, 2.8, 8.24], [5.77, 3.06, 8.43], [9.97, 1.35, 6.33], [0.45, 7.25, 0.28], [4.28, 5.21, 7.98], [9.85, 0.78, 2.87], [9.42, 9.33, 8.93], [9.75, 4.99, 6.23], [2.43, 8.23, 5.99], [5.31, 8.68, 8.97]]}}, "density": {"method": "The volume that VASP's r²SCAN+rVV10 gave after the learned potential's quench.", "known_error": "It was 4% from the measured density (root mean square) in 45 oxide glasses and dense films.", "g_per_cm3": 5.46}, "thermal_conductivity": {"method": "Calculated by the harmonic theory of Allen and Feldman, in r²SCAN+rVV10 without spin, by our plane-wave PAW DFT code. That relaxed the cell's atoms again at its volume, to 0.003 eV/Å, and found its force constants by perturbation theory, at 500 eV and Γ. They were interpolated to 4×4×4 wavevectors, with the long-ranged forces of the Born charges. A mode's diffusivity sums its couplings to the others by the heat flux, and we gave that sum's delta function a Gaussian's standard deviation of 1 meV, which is four spacings of the lower half of the modes. The modes have Bose–Einstein statistics, and the structure is frozen at every temperature. Anharmonicity, the long free paths of sound waves, any electrons' heat and a film's interfaces are left out.", "known_error": "It usually reads low, and it failed its check on films. For about 55 bulk oxide glasses at room temperature, it gave a median 0.8 of the measured value, and 0.65 to 1.1 for eight in ten. About a quarter of those were measured as diffusivities, which we multiplied by our own heat capacities. For 19 oxide and nitride films the median was 0.8 too, but that range was 0.5 to 1.6, and it predicted the changes between one laboratory's films no better than assuming none. In–Zn and In–Ga–Zn oxides read 0.45 to 0.75, and no oxide of Hf or Zr could be checked. Other temperatures are nearly unchecked, and the cold values can be much lower still, as Si₃N₄'s was at 100 K.", "cautions": ["Some of these results are doubtful; see the notes after them."], "at_300_k_w_per_m_k": 0.751, "along_x_y_and_z_at_300_k_w_per_m_k": [0.69, 0.797, 0.765], "by_temperature_w_per_m_k": {"100 K": 0.399, "150 K": 0.534, "200 K": 0.631, "250 K": 0.701, "300 K": 0.751, "400 K": 0.814, "500 K": 0.849, "600 K": 0.871}, "notes_on_the_results": {"cautions": ["In this cell, some interpolated modes away from Γ are imaginary, and are left out."]}}, "dielectric_response": {"method": "Perturbation theory in r²SCAN+rVV10 by our DFT code, on a shifted 2×2×2 mesh, with the ions' part from the harmonic modes at Γ. One soft mode can dominate that part in a cell.", "known_error": "These weren't themselves checked against measurements. In 356 oxide cells both constants were a median 2% above those of a method in VASP, whose static constant erred by about 25% against measured oxides. That one was 1.6 to 1.8 times too high for five of nine films with much La or Zr, and only 0.4 to 0.6 of the four highest measured constants, those of Nb₂O₅, SrTa₂O₆, LaLuO₃ and a bismuth borate.", "electronic_dielectric_constant": 4.61, "static_dielectric_constant": 35.1, "mean_born_charges_e": {"La": 4.46, "Nb": 5.79, "O": -2.49}}, "run_times": ["r²SCAN+rVV10 relaxation, perturbation theory with a field and Allen–Feldman sums in our DFT code (100 atoms): 693 s on 16 vCPUs (AMD EPYC)."]}